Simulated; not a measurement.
{"material": "amorphous SiO₂/largely crystalline HfO₂ with an oxide layer of 75% P and 25% Ta", "family": "dipole layers between amorphous silica and largely crystalline hafnia", "design": {"dopant": "Ta", "codopant": "P", "share": 75}, "added_cations_1e14_per_cm2": {"P": 5.44, "Ta": 1.81}, "method": "Learned potentials made this structure. NEP89 quenched the two films, and PET-MAD relaxed them, and then, with every mass set to 25 u, melted the middle of the stack at 5000 K, held it at 3200 K for 4.5 ps, cooled it to 1400 K in 9 ps and then to 100 K, and relaxed it. r²SCAN at 500 eV (PAW, Γ point, dipole correction) then relaxed it for up to 12 steps, towards 0.12 eV/Å. Atoms tagged 0 stayed where the potentials put them, and those tagged 2 moved as one body. The undoped stacks' and crystalline oxides' values were calculated beforehand in the DFT code, with the same PAW files. A threshold shift is the vacuum step of a blank, which is the same stack with a layer of HfO₂, less this stack's. In trials with P alone, no chain of bonds joined the silica to the hafnia in 3 of 16 cells. The shift of such a cell is that of two separate faces with the oxide between them, and not of a bonded gate stack.", "check_against_measurements": "This method missed its check: for six elements, differences between mean shifts were 0.32 V off, where 0.25 was allowed and predicting no change gives 0.44. That supports a large change's direction, and not its size. The other quantities are unchecked.", "limits": "There is no silicon channel, gate metal or fixed charge, and the layer was put at the interface by hand. The potentials have no explicit long-range electrostatics. PET-MAD's energies favour large dipoles more than r²SCAN's do, so it probably exaggerates differences between layers. The slab's free faces can set its gap. The melt's height is fixed by an assumed volume for each oxide, which the added thickness mostly repeats.", "note": "This is one small glass. Its step scatters from glass to glass by 0.6 to 1.2 V, depending on the layer, so only the mean of many is a prediction. A state's shares are as the DFT code divides it among the atoms, and another division would give other shares.", "zero_of_the_shifts": "The blank only adds HfO₂ to HfO₂, which should shift nothing, yet its vacuum step lies 0.26 ± 0.05 V from that of the stack with no layer, for an unknown cause. So the zero of these shifts is unsure by about that much, and those from the blank were mostly more negative than the measured ones.", "r2SCAN": {"vacuum_step_hafnia_less_silica_eV": -1.998, "slab_gap_eV": 3.819, "highest_filled_state_shares": {"O": 0.95, "Si": 0.0, "Hf": 0.01, "Ta": 0.0, "P": 0.05}, "lowest_empty_state_shares": {"O": 0.39, "Si": 0.0, "Hf": 0.58, "Ta": 0.03, "P": 0.0}, "threshold_shift_V": -0.001, "largest_force_left_eV_per_angstrom": 1.477, "dopants": {"P": {"effective_coordination_number": 3.87, "oxygen_bond_angstrom": 1.537, "share_of_its_oxygens_on_Si": 0.17, "share_of_its_oxygens_on_Hf": 0.48}, "Ta": {"effective_coordination_number": 4.93, "oxygen_bond_angstrom": 1.931, "share_of_its_oxygens_on_Si": 0.0, "share_of_its_oxygens_on_Hf": 0.64}}, "Si_O_Si_bridges": 46, "oxygens_on_one_Si": 4, "O_O_bonds": 0}, "HSE06_on_that_structure": {"vacuum_step_hafnia_less_silica_eV": -2.116, "slab_gap_eV": 4.93}, "structure_from_the_learned_potentials": {"cell_angstrom": [10.5, 10.5, 30.0], "elements": "O O O O Si O O Si O O O Si O O Si O O Si O O O O O O O O O O Si O Si O Si O O Si O Si O O O O Si O Si O O Si O O Si Si Si O O Si O O O O O Si Si O Si Si O Si Si Si O O O O O O O O O O O Hf Hf O Hf Hf O O O O O O O O O O O O O Hf O Hf O Hf O O O Hf O O O O Hf O O O O O Hf O Hf O Hf Hf Hf Hf Hf Hf Hf Hf O O O Hf Hf O O Hf O O O Hf O Hf O Ta Ta O O O P O O O O O O O O O O O O O P O P P P O P O", "tags": "1011110101001111001100110100100110001000100101010101011100000001010010011121111122212121112221212222221212111222111122121121111121221222222211121111111111111111111111111111", "positions_angstrom": [[1.202, 2.028, 9.674], [8.316, 8.392, 5.308], [5.26, 4.284, 11.505], [1.689, 0.619, 11.814], [2.329, 1.705, 10.812], [8.94, 4.851, 12.074], [6.318, 6.711, 5.129], [4.511, 3.524, 10.279], [1.421, 1.264, 5.383], [5.06, 9.481, 10.162], [6.534, 1.057, 5.808], [5.37, 5.598, 5.821], [3.328, 0.67, 10.046], [4.245, 4.746, 9.218], [8.942, 9.039, 11.356], [10.353, 2.577, 12.178], [9.181, 1.003, 5.449], [1.27, 0.757, 8.68], [8.28, 10.308, 12.111], [7.876, 2.384, 11.472], [0.269, 9.429, 5.584], [5.67, 9.144, 5.616], [8.597, 7.61, 12.065], [3.569, 7.418, 9.122], [2.613, 5.385, 7.424], [6.938, 6.068, 10.888], [7.86, 4.992, 7.985], [8.038, 2.604, 7.166], [5.638, 5.825, 11.786], [3.978, 0.631, 5.584], [2.709, 4.539, 6.04], [9.296, 6.23, 9.873], [4.031, 8.22, 10.494], [3.137, 3.019, 6.337], [5.168, 0.045, 7.881], [8.206, 8.943, 8.208], [1.131, 9.875, 9.48], [0.126, 0.5, 5.966], [1.202, 4.577, 5.447], [2.591, 0.856, 7.753], [3.148, 3.048, 11.082], [9.595, 8.329, 7.629], [6.825, 8.054, 5.89], [4.649, 7.056, 11.454], [2.78, 1.459, 6.252], [5.255, 2.116, 9.691], [8.992, 4.563, 5.646], [8.487, 6.21, 11.282], [10.44, 6.802, 5.655], [4.161, 5.896, 15.095], [10.389, 5.257, 6.128], [1.424, 9.678, 11.081], [3.793, 6.082, 8.264], [0.032, 9.081, 11.591], [9.412, 3.65, 9.796], [7.772, 1.241, 12.621], [3.939, 5.173, 5.152], [8.042, 10.459, 7.642], [7.034, 8.044, 7.519], [0.086, 0.824, 7.579], [4.993, 6.322, 7.221], [9.786, 8.22, 6.014], [7.77, 4.099, 6.635], [8.346, 9.014, 9.826], [9.235, 4.966, 8.854], [4.785, 0.484, 9.412], [6.305, 4.276, 5.977], [5.329, 0.082, 6.258], [9.153, 3.388, 11.369], [7.97, 1.132, 6.53], [10.423, 5.112, 7.762], [2.68, 8.682, 11.251], [5.248, 8.385, 18.898], [1.446, 1.72, 18.987], [5.707, 7.05, 24.817], [1.546, 0.117, 20.923], [4.842, 5.377, 19.094], [10.111, 8.794, 19.242], [4.401, 10.48, 21.107], [0.851, 5.378, 15.528], [8.47, 1.799, 23.055], [1.75, 8.796, 24.443], [4.336, 0.047, 23.344], [2.634, 8.74, 19.698], [9.584, 3.549, 23.344], [6.427, 8.48, 17.194], [5.748, 5.293, 22.861], [8.478, 4.512, 18.766], [2.624, 10.155, 17.381], [7.739, 8.496, 20.176], [8.149, 7.045, 24.869], [2.897, 0.046, 24.868], [3.221, 5.297, 23.056], [6.778, 0.303, 20.268], [0.456, 7.048, 24.815], [0.338, 3.29, 14.404], [5.707, 3.546, 24.819], [0.499, 8.795, 22.858], [2.898, 3.546, 24.871], [1.749, 5.296, 24.443], [8.148, 0.046, 24.867], [7.002, 8.795, 24.444], [9.396, 3.875, 16.348], [1.75, 1.794, 24.443], [1.977, 3.965, 20.167], [0.498, 5.297, 22.857], [9.553, 0.237, 21.149], [3.562, 6.886, 19.322], [7.509, 5.996, 20.667], [3.22, 1.798, 23.055], [8.472, 8.796, 23.054], [8.469, 5.298, 23.053], [8.736, 6.708, 19.345], [4.637, 3.528, 21.317], [2.041, 6.668, 20.782], [4.77, 7.06, 21.147], [8.148, 3.548, 24.871], [5.748, 1.788, 22.861], [2.493, 6.335, 16.096], [0.497, 1.788, 22.859], [5.432, 1.772, 20.691], [0.059, 5.76, 19.125], [7.0, 1.795, 24.445], [5.888, 8.902, 20.722], [2.64, 3.38, 18.312], [5.822, 5.135, 20.746], [2.833, 0.229, 19.386], [0.254, 1.774, 20.665], [4.335, 3.548, 23.347], [0.897, 8.567, 20.751], [2.898, 7.046, 24.869], [5.748, 8.794, 22.861], [1.373, 3.277, 16.735], [9.586, 0.047, 23.342], [7.0, 5.296, 24.445], [3.22, 8.796, 23.054], [0.457, 3.548, 24.813], [4.336, 7.048, 23.344], [5.708, 0.048, 24.817], [0.456, 0.047, 24.815], [7.109, 2.711, 17.654], [8.535, 10.157, 19.36], [10.0, 6.992, 21.253], [9.586, 7.047, 23.342], [7.637, 9.938, 17.607], [5.863, 3.083, 16.206], [0.703, 5.236, 20.749], [2.573, 5.441, 17.892], [4.7, 9.347, 16.24], [6.372, 4.887, 15.659], [10.266, 2.011, 13.69], [2.395, 8.373, 15.459], [5.993, 5.902, 13.391], [5.192, 2.99, 14.302], [6.226, 7.36, 15.394], [10.034, 3.623, 21.23], [4.062, 1.864, 19.202], [3.314, 7.7, 17.44], [3.932, 0.72, 13.982], [0.414, 0.772, 14.063], [7.685, 7.108, 17.752], [6.883, 3.172, 20.074], [5.956, 1.22, 15.596], [8.959, 1.968, 19.204], [3.258, 9.04, 16.557], [6.246, 1.04, 13.083], [5.191, 1.416, 14.198], [7.958, 3.143, 18.902], [5.691, 6.052, 14.9], [8.674, 1.896, 13.855], [0.273, 3.955, 15.875], [4.281, 3.289, 17.004]]}, "structure_after_r2SCAN": {"cell_angstrom": [10.5, 10.5, 30.0], "elements": "O O O O Si O O Si O O O Si O O Si O O Si O O O O O O O O O O Si O Si O Si O O Si O Si O O O O Si O Si O O Si O O Si Si Si O O Si O O O O O Si Si O Si Si O Si Si Si O O O O O O O O O O O Hf Hf O Hf Hf O O O O O O O O O O O O O Hf O Hf O Hf O O O Hf O O O O Hf O O O O O Hf O Hf O Hf Hf Hf Hf Hf Hf Hf Hf O O O Hf Hf O O Hf O O O Hf O Hf O Ta Ta O O O P O O O O O O O O O O O O O P O P P P O P O", "tags": "1011110101001111001100110100100110001000100101010101011100000001010010011121111122212121112221212222221212111222111122121121111121221222222211121111111111111111111111111111", "positions_angstrom": [[1.136, 1.96, 9.729], [8.316, 8.392, 5.308], [5.101, 4.283, 11.541], [1.625, 0.519, 11.82], [2.287, 1.656, 10.874], [9.201, 4.969, 12.132], [6.318, 6.711, 5.129], [4.417, 3.524, 10.28], [1.421, 1.264, 5.383], [5.052, 9.505, 10.139], [6.534, 1.057, 5.808], [5.37, 5.598, 5.821], [3.29, 0.656, 10.056], [4.23, 4.764, 9.223], [8.968, 9.024, 11.327], [10.694, 2.805, 12.213], [9.181, 1.003, 5.449], [1.27, 0.757, 8.68], [8.442, 10.34, 12.104], [8.145, 2.491, 11.734], [0.269, 9.429, 5.584], [5.67, 9.144, 5.616], [8.516, 7.642, 12.049], [3.563, 7.447, 9.069], [2.613, 5.385, 7.424], [6.972, 5.852, 11.048], [7.86, 4.992, 7.985], [8.038, 2.604, 7.166], [5.573, 5.794, 11.827], [3.978, 0.631, 5.584], [2.709, 4.539, 6.04], [9.234, 6.26, 9.851], [4.053, 8.228, 10.436], [3.137, 3.019, 6.337], [5.168, 0.045, 7.881], [8.206, 8.943, 8.208], [1.149, 9.837, 9.431], [0.126, 0.5, 5.966], [1.202, 4.577, 5.447], [2.591, 0.856, 7.753], [3.023, 3.068, 11.013], [9.595, 8.329, 7.629], [6.825, 8.054, 5.89], [4.725, 7.072, 11.348], [2.78, 1.459, 6.252], [5.194, 2.132, 9.693], [8.992, 4.563, 5.646], [8.518, 6.209, 11.31], [10.44, 6.802, 5.655], [3.558, 6.253, 14.827], [10.389, 5.257, 6.128], [1.432, 9.601, 11.021], [3.793, 6.082, 8.264], [0.065, 8.926, 11.519], [9.473, 3.692, 9.84], [8.14, 1.263, 12.796], [3.939, 5.173, 5.152], [8.042, 10.459, 7.642], [7.034, 8.044, 7.519], [0.086, 0.824, 7.579], [4.993, 6.322, 7.221], [9.786, 8.22, 6.014], [7.77, 4.099, 6.635], [8.336, 9.037, 9.822], [9.235, 4.966, 8.854], [4.753, 0.5, 9.409], [6.305, 4.276, 5.977], [5.329, 0.082, 6.258], [9.388, 3.503, 11.444], [7.97, 1.132, 6.53], [10.423, 5.112, 7.762], [2.7, 8.633, 11.224], [4.585, 8.605, 18.763], [0.867, 2.124, 18.949], [5.017, 7.318, 24.682], [0.896, 0.424, 20.793], [3.864, 5.422, 19.047], [9.432, 9.062, 19.073], [3.733, 10.752, 20.965], [0.182, 5.873, 15.54], [7.78, 2.066, 22.92], [1.06, 9.063, 24.308], [3.646, 0.315, 23.209], [1.914, 9.088, 19.501], [8.894, 3.816, 23.209], [5.77, 8.798, 17.058], [5.058, 5.561, 22.726], [7.854, 4.759, 18.622], [1.974, 10.563, 17.206], [7.065, 8.763, 20.041], [7.459, 7.312, 24.734], [2.208, 0.314, 24.733], [2.531, 5.565, 22.92], [6.119, 0.547, 20.17], [-0.233, 7.316, 24.68], [0.137, 3.781, 14.401], [5.017, 3.814, 24.684], [-0.19, 9.062, 22.723], [2.208, 3.814, 24.736], [1.059, 5.564, 24.308], [7.459, 0.314, 24.732], [6.312, 9.063, 24.309], [8.786, 4.19, 16.071], [1.06, 2.062, 24.308], [1.359, 4.385, 20.063], [-0.192, 5.565, 22.722], [8.921, 0.452, 21.016], [2.818, 7.237, 19.148], [6.716, 6.261, 20.431], [2.531, 2.066, 22.92], [7.782, 9.064, 22.919], [7.779, 5.565, 22.918], [8.038, 6.965, 19.194], [3.956, 3.756, 21.206], [1.326, 7.053, 20.638], [4.062, 7.322, 20.983], [7.458, 3.816, 24.736], [5.058, 2.056, 22.726], [1.906, 6.773, 15.867], [-0.193, 2.055, 22.724], [4.799, 2.023, 20.57], [-0.617, 6.06, 18.984], [6.31, 2.062, 24.31], [5.215, 9.162, 20.59], [2.17, 3.884, 18.252], [5.036, 5.409, 20.62], [2.17, 0.596, 19.227], [-0.409, 2.056, 20.534], [3.645, 3.815, 23.212], [0.194, 8.908, 20.6], [2.208, 7.314, 24.734], [5.059, 9.062, 22.726], [0.706, 3.778, 16.842], [8.896, 0.315, 23.207], [6.311, 5.564, 24.31], [2.531, 9.064, 22.919], [-0.232, 3.816, 24.678], [3.646, 7.316, 23.209], [5.018, 0.315, 24.682], [-0.233, 0.314, 24.68], [6.483, 2.924, 17.586], [7.864, 10.406, 19.24], [9.27, 7.28, 21.112], [8.896, 7.315, 23.207], [6.962, 10.254, 17.483], [5.294, 3.337, 16.134], [0.017, 5.556, 20.614], [1.951, 5.913, 17.672], [4.061, 9.716, 16.107], [5.604, 5.248, 15.821], [10.707, 2.345, 13.757], [1.776, 8.794, 15.257], [5.706, 5.988, 13.446], [5.462, 3.295, 14.138], [5.607, 7.684, 15.277], [9.376, 3.902, 21.09], [3.491, 2.162, 19.053], [2.629, 8.114, 17.266], [4.268, 1.224, 13.1], [1.336, 1.554, 14.253], [7.024, 7.423, 17.602], [6.233, 3.451, 19.97], [5.26, 1.486, 15.49], [8.311, 2.222, 19.132], [2.607, 9.45, 16.387], [6.705, 1.143, 13.541], [5.314, 1.74, 13.938], [7.32, 3.403, 18.819], [5.112, 6.339, 14.835], [9.281, 1.662, 13.932], [-0.284, 4.395, 15.828], [3.626, 3.57, 16.756]]}, "run_times": ["melt and quench of 2 cells with the learned potential PET-MAD, 64 runs (172 atoms): 2,113 to 5,304 s each on 4 vCPUs (AMD EPYC, Intel Xeon).", "r²SCAN relaxation, 128 runs (172 atoms): 117 to 1,075 s each on 16 vCPUs (AMD EPYC, Intel Xeon).", "HSE06 single point, 4 runs (172 atoms): 440 to 732 s each on 16 vCPUs (AMD EPYC, Intel Xeon)."]}